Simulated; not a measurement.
{"material": "amorphous Ti₆₃Hf₂₇Mg₁₀ oxide", "family": "amorphous high-κ oxides", "design": {"base": "Ti", "second": "Mg", "second_percent": 10, "third": "Hf", "third_percent": 27, "fourth": null, "fourth_percent": 0, "nitrogen": 0}, "nominal_atomic_percent": {"Hf": 9.31, "Mg": 3.45, "O": 65.52, "Ti": 21.72}, "method": "One cell of this glass, which learned potentials quenched from the melt and DFT then relaxed. One cell's values scatter about the glass's. Springs kept the hot anions from pairing. So fast a quench leaves more disorder than a real glass has, and the composition may really crystallise or unmix. VASP then calculated the cells in r²SCAN+rVV10 at one k-point, without spin. A cell counts as relaxed if no force is over 0.15 eV/Å. A learned potential proposes how the ions follow a strain or a field, and directions in which it slides are pinned. That can leave one cell's modulus a fifth too high. The moduli are Voigt's averages, an upper bound. Neighbours are counted within 1.32 times the cation's usual distance to its three nearest anions, and their means are over the cations. The mean bond length averages each kind of bond's median. The formation energy is from the elements' crystals and molecules, whose runs had their own cutoff and k-meshes, with no correction. The electrons' responses are plain r²SCAN's. The spectrum is of independent electrons on a finer mesh, with the empty bands raised by HSE06's shift. Tauc's line is fitted where α is 30,000 to 200,000 per cm, and no gap is given where it ends well below the cells' lowest transitions. The index is at 633 nm, from ε∞ in a finite field, with that spectrum's dispersion.", "check_against_measurements": {"summary": "Against measurements on dense films and bulk glasses of oxides and oxynitrides, this method's mean error, and its root-mean-square error in a change, were: density 1% low and 5% (45 cases); Young's modulus 18% low and 21% (29 cases); index 1% high and 3% (34 cases); dielectric constant κ 3% low and 37% (76 cases); Tauc gap 13% low and 23% (31 cases, and 1 with no value). Over amorphous materials of all sorts, they were 1% high and 2% for 50 bond lengths, and 1% high and 13% for 53 coordination numbers. No formation energy or thermal conductivity was compared.", "properties": {"density": {"bar": "met", "least_change_taken_as_resolved": "12%"}, "Young's modulus": {"bar": "missed, with an error in a change of 21% (23% among films), against a bar of 11% and 64% for predicting no change", "least_change_taken_as_resolved": "26%"}, "refractive index": {"bar": "missed, with an error in a change of 4.1% among films, against a bar of 3.5% and 19% for predicting no change", "least_change_taken_as_resolved": "7%"}, "dielectric constant κ": {"bar": "missed, with an error in a change of 37% (45% among films), against a bar of 15% and 90% for predicting no change", "least_change_taken_as_resolved": "57%"}, "Tauc gap": {"bar": "missed, with an error in a change of 23%, against a bar of 9% and 39% for predicting no change", "least_change_taken_as_resolved": "26%"}, "mean bond length": {"bar": "missed, with an error in a change of 2.7% among films, against a bar of 2% and 22% for predicting no change", "least_change_taken_as_resolved": "4%"}, "mean coordination number": {"bar": "missed, with an error in a change of 13% (15% among films), against a bar of 10% and 69% for predicting no change", "least_change_taken_as_resolved": "17%"}}}, "atoms_in_the_cell": {"Hf": 9, "Mg": 4, "O": 66, "Ti": 22}, "density_g_per_cm3": 5.471, "youngs_modulus_gpa": 110.902, "mean_coordination": 5.771, "mean_bond_length_angstrom": 1.998, "formation_energy_ev_per_atom": -3.375, "bulk_modulus_gpa": 107.651, "shear_modulus_gpa": 41.746, "failures": [], "structure_from_the_learned_potential": {"cubic_cell_side_angstrom": 10.533, "positions_angstrom": {"Hf": [[2.801, 9.93, 1.796], [6.87, 4.52, 8.069], [7.93, 3.428, 3.185], [5.174, 5.201, 0.846], [8.304, 8.525, 6.321], [10.149, 2.954, 5.528], [2.716, 6.492, 2.351], [7.619, 6.951, 2.738], [0.166, 0.588, 3.428]], "Mg": [[2.686, 0.649, 5.343], [8.074, 0.926, 8.529], [10.472, 7.639, 4.08], [7.808, 0.123, 3.64]], "O": [[3.573, 8.244, 3.196], [3.579, 1.302, 1.849], [9.017, 10.372, 7.174], [1.048, 0.548, 1.437], [1.944, 2.065, 9.81], [5.471, 3.331, 7.242], [4.482, 5.527, 2.793], [0.201, 2.944, 7.465], [8.313, 5.097, 1.777], [4.375, 9.829, 4.995], [0.599, 5.809, 6.902], [5.891, 0.588, 3.236], [1.824, 8.085, 1.302], [5.248, 8.361, 9.693], [3.452, 6.194, 0.47], [4.038, 7.187, 6.071], [1.977, 10.238, 3.636], [9.947, 9.478, 4.805], [5.159, 5.959, 8.438], [9.205, 10.49, 2.203], [7.045, 9.675, 5.145], [2.85, 7.305, 8.718], [4.139, 4.038, 9.902], [8.673, 7.128, 4.807], [9.23, 4.592, 9.075], [8.046, 8.394, 0.002], [10.266, 3.592, 0.663], [6.321, 5.482, 6.16], [7.748, 2.612, 1.284], [3.842, 4.745, 5.113], [8.34, 3.852, 6.592], [8.276, 6.432, 7.315], [9.306, 4.461, 4.362], [1.258, 0.083, 8.204], [6.833, 4.95, 10.12], [7.158, 8.982, 2.472], [0.641, 1.116, 5.523], [6.904, 0.203, 10.432], [2.972, 4.547, 7.361], [4.525, 1.393, 9.786], [6.446, 0.758, 7.356], [2.569, 3.751, 1.583], [7.242, 2.672, 9.231], [1.341, 4.003, 5.193], [6.218, 6.929, 1.271], [0.286, 6.969, 9.684], [10.15, 8.2, 7.272], [6.419, 8.428, 7.261], [4.831, 9.479, 1.58], [1.493, 4.687, 9.462], [3.215, 1.618, 7.122], [7.03, 5.316, 3.877], [6.164, 3.089, 3.89], [2.593, 9.906, 10.17], [4.139, 9.694, 7.731], [9.534, 7.678, 2.301], [5.239, 3.059, 1.339], [0.928, 5.614, 2.524], [0.439, 2.59, 3.3], [5.923, 7.492, 4.051], [9.821, 1.546, 9.573], [1.922, 9.293, 6.099], [1.814, 6.922, 4.529], [3.814, 2.137, 4.688], [8.776, 1.807, 4.22], [0.029, 9.347, 10.27]], "Ti": [[3.079, 5.344, 9.079], [6.285, 8.833, 0.49], [0.252, 10.111, 6.691], [3.973, 3.199, 6.388], [4.857, 2.062, 3.189], [0.706, 0.577, 10.099], [6.297, 1.854, 0.029], [1.615, 8.136, 9.995], [8.41, 4.089, 0.258], [4.746, 7.655, 8.088], [0.855, 3.883, 2.076], [3.271, 0.488, 8.59], [10.034, 6.52, 8.082], [3.4, 2.555, 0.413], [9.297, 9.017, 1.092], [3.043, 8.357, 5.104], [5.416, 9.197, 3.39], [5.715, 10.029, 6.515], [2.09, 5.406, 5.842], [8.119, 5.406, 5.562], [0.227, 3.351, 9.156], [5.269, 5.826, 4.671]]}}, "structure_relaxed_by_dft": {"cubic_cell_side_angstrom": 10.499, "positions_angstrom": {"Hf": [[2.795, 9.88, 1.792], [6.859, 4.522, 8.034], [7.905, 3.41, 3.186], [5.171, 5.202, 0.839], [8.266, 8.495, 6.305], [10.12, 2.934, 5.507], [2.697, 6.456, 2.332], [7.626, 6.937, 2.733], [0.157, 0.552, 3.423]], "Mg": [[2.665, 0.641, 5.333], [8.042, 0.937, 8.489], [10.456, 7.601, 4.068], [7.773, 0.123, 3.633]], "O": [[3.584, 8.2, 3.174], [3.526, 1.312, 1.849], [8.971, 10.321, 7.161], [1.005, 0.466, 1.437], [1.919, 2.064, 9.818], [5.448, 3.34, 7.214], [4.478, 5.499, 2.769], [0.223, 2.937, 7.433], [8.302, 5.098, 1.783], [4.354, 9.809, 4.974], [0.568, 5.771, 6.841], [5.868, 0.601, 3.221], [1.795, 8.056, 1.311], [5.252, 8.341, 9.649], [3.452, 6.202, 0.457], [4.011, 7.186, 6.081], [1.971, 10.167, 3.639], [9.905, 9.442, 4.791], [5.14, 5.933, 8.414], [9.142, 10.463, 2.194], [7.009, 9.632, 5.122], [2.835, 7.276, 8.674], [4.123, 4.033, 9.882], [8.648, 7.108, 4.787], [9.205, 4.578, 9.043], [8.048, 8.368, 0.041], [10.246, 3.591, 0.668], [6.324, 5.468, 6.129], [7.723, 2.623, 1.284], [3.845, 4.738, 5.103], [8.318, 3.83, 6.565], [8.237, 6.397, 7.313], [9.303, 4.447, 4.336], [1.263, 0.106, 8.172], [6.822, 4.938, 10.09], [7.12, 8.956, 2.496], [0.638, 1.101, 5.508], [6.889, 0.206, 10.382], [2.95, 4.525, 7.328], [4.496, 1.395, 9.762], [6.425, 0.791, 7.303], [2.539, 3.791, 1.596], [7.207, 2.662, 9.181], [1.37, 3.954, 5.143], [6.203, 6.921, 1.273], [0.286, 6.92, 9.668], [10.108, 8.156, 7.262], [6.395, 8.399, 7.227], [4.822, 9.468, 1.57], [1.49, 4.679, 9.417], [3.207, 1.604, 7.1], [7.044, 5.289, 3.858], [6.117, 3.112, 3.885], [2.589, 9.862, 10.138], [4.131, 9.656, 7.7], [9.525, 7.673, 2.307], [5.208, 3.048, 1.335], [0.891, 5.628, 2.532], [0.41, 2.554, 3.292], [5.911, 7.445, 4.056], [9.772, 1.546, 9.545], [1.898, 9.258, 6.087], [1.826, 6.894, 4.501], [3.776, 2.124, 4.667], [8.723, 1.798, 4.23], [0.04, 9.306, 10.16]], "Ti": [[3.085, 5.337, 9.036], [6.266, 8.807, 0.495], [0.246, 10.073, 6.68], [3.95, 3.186, 6.365], [4.829, 2.065, 3.179], [0.695, 0.579, 10.059], [6.282, 1.856, 0.025], [1.612, 8.094, 9.961], [8.398, 4.098, 0.264], [4.738, 7.634, 8.036], [0.824, 3.889, 2.107], [3.267, 0.479, 8.573], [9.998, 6.48, 8.066], [3.384, 2.575, 0.43], [9.328, 9.002, 1.077], [3.027, 8.332, 5.087], [5.407, 9.154, 3.395], [5.689, 10.016, 6.486], [2.074, 5.375, 5.806], [8.118, 5.386, 5.546], [0.245, 3.339, 9.126], [5.282, 5.767, 4.618]]}}, "run_times": ["melt and quench on the learned potential PET-MAD-S 1.6 (with VASP's single points, to correct its pressure), 6 runs (98 to 102 atoms): 6,220 to 6,700 s each on 4 vCPUs (AMD EPYC).", "r²SCAN+rVV10 relaxation in VASP, 6 runs (98 to 102 atoms): 488 to 1,213 s each on 16 vCPUs (AMD EPYC, Intel Xeon).", "r²SCAN response to a field in VASP, 4 runs (98 to 102 atoms): 767 to 2,042 s each on 16 vCPUs (AMD EPYC, Intel Xeon).", "r²SCAN+rVV10 force constants in VASP, 4 runs (98 to 102 atoms): 371 to 873 s each on 16 vCPUs (AMD EPYC).", "r²SCAN+rVV10 elastic constants in VASP, 6 runs (98 to 102 atoms): 841 to 1,990 s each on 16 vCPUs (AMD EPYC, Intel Xeon).", "HSE06 levels in VASP, 4 runs (98 to 102 atoms): 160 to 330 s each on 16 vCPUs (AMD EPYC, Intel Xeon).", "r²SCAN optical spectrum in VASP, 4 runs (98 to 102 atoms): 451 to 709 s each on 16 vCPUs (AMD EPYC, Intel Xeon)."]}